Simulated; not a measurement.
{"formula": "CaMgGa2Al2", "space_group": "P-3m1", "property": "Bader charges", "method": {"name": "r²SCAN, with Bader's analysis of the density", "program": "our DFT code", "known_error": "In our tests on over 100 crystals, our DFT code's and VASP's mean charges of an element differed by 0.01 e in the median, and by about 0.3 e at most, in perchlorates, where our DFT code's match a calculation with all the electrons."}, "notes": ["A Bader charge is not an oxidation state: in a salt it's usually smaller, and in an alloy it also counts how the atoms share the space.", "Our own script averages the atoms' charges, and gives any maximum of the density on a bond between two like atoms of a non-metal or metalloid to those atoms.", "Electrons between the atoms, as in an electride, count as an atom's unless the density has a maximum there."], "structure": {"cell": {"a": 4.498, "c": 6.837}, "sites": [["Ca", "1a", 0, 0, 0], ["Mg", "1b", 0, 0, 0.5], ["Ga", "2d", "1/3", "2/3", 0.2767], ["Al", "2d", "1/3", "2/3", 0.7034]], "relaxed_in": "r²SCAN", "starting_structure": "a calculated one from the Alexandria database"}, "values": {"mean_charges_e": {"Ca": 1.33, "Mg": 1.52, "Ga": -1.86, "Al": 0.43}, "mean_basin_volumes_Å3": {"Ca": 14.5, "Mg": 6.6, "Ga": 31.2, "Al": 18.1}}, "ground_state": {"method": "r²SCAN", "program": "our DFT code", "energy_above_hull_meV_per_atom": 74, "magnetic_order": "none"}, "run_times": {"this_property": ["Our DFT code, r²SCAN single point with Bader charges (6 atoms, 847 k-points): 11 s on 4 vCPUs (AMD EPYC)."]}}